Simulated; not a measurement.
{"formula": "LiScGe2O6", "space_group": "P2_1/c", "property": "refractive index and optical absorption", "method": {"name": "r²SCAN by independent particles, moved to HSE06's gap, without excitons, local fields, phonons or spin–orbit coupling", "program": "dft", "known_error": "In our tests on 54 crystals with direct gaps over 1.2 eV, it missed the refractive index measured below the gap by 3% on average, while Abbe numbers were about a quarter too high, and absorption near the edge was often only half the measured."}, "notes": ["The remaining notes are on the crystal's structure and ground state.", "The gap in r²SCAN is typically 20 to 30% too narrow, by our tests."], "structure": {"cell": {"a": 9.695, "b": 9.108, "c": 5.457, "beta": 102.73}, "sites": [["Li", "4e", 0.2467, 0.0037, 0.4675], ["Sc", "4e", 0.2486, 0.647, 0.4673], ["Ge", "4e", 0.0544, 0.1635, 0.8099], ["Ge", "4e", 0.4498, 0.1613, 0.249], ["O", "4e", 0.1089, 0.1898, 0.1397], ["O", "4e", 0.1336, 0.0052, 0.7383], ["O", "4e", 0.1319, 0.6675, 0.7531], ["O", "4e", 0.365, 0.6699, 0.1847], ["O", "4e", 0.3798, 0.2125, 0.509], ["O", "4e", 0.381, 0.5121, 0.6906]], "relaxed_in": "r²SCAN", "starting_structure": "a calculated one from the Materials Project"}, "values": {"refractive_index_at_long_wavelengths": 1.78, "electronic_permittivity": 3.17, "refractive_index_at_589_nm": 1.8, "birefringence_at_long_wavelengths": 0.008, "birefringence_at_589_nm": 0.01, "abbe_number": 48, "onset_of_direct_absorption_at_1_per_μm_eV": 5.93, "onset_above_band_gap_eV": 0.24, "onset_of_direct_absorption_at_10_per_μm_eV": 6.51, "direct_absorption_at_589_nm_per_μm": 0, "efficiency_of_an_ideal_solar_cell_0.5_μm_thick_by_direct_absorption_percent": 0.0}, "ground_state": {"method": "r²SCAN", "program": "dft", "energy_above_hull_meV_per_atom": 1, "magnetic_order": "none"}, "notes_on_the_results": {"notes": ["Every transition is moved up by 1.16 eV, which makes the least direct gap 5.70 eV, as in HSE06. That is also its band gap.", "The transition across r²SCAN's least direct gap, at Γ, is forbidden or nearly so: its Kane energy 2|p|²/m is under 0.01 eV. The first transition at that point whose mean Kane energy is 1 eV or more lies 0.15 eV higher.", "Some polarisation reaches 1 per μm at 5.86 eV, and at 6.09 eV all of them do, a spread of 0.23 eV. The first polarisation lies at 41° from c and the last along b, 90° apart.", "Up to 13 eV, the mean ε₂, smoothed by 0.1 eV, has peaks of 3.6 at 7.8 eV and 3.3 at 10.8 eV.", "The onsets share the error of HSE06's gap. In our tests on crystals other than halides to which it gave 4 to 6 eV, HSE06 missed 14 measured band gaps by 0.4 eV on average, nearly always too narrow, and 28 edges of absorption by as much, either way."]}, "run_times": {"this_property": ["HSE06 single point with band energies (40 atoms, 12 k-points, bands at 7 k-points): 36 s on 16 vCPUs (AMD EPYC).", "r²SCAN single point with independent-particle optics (40 atoms, 45 k-points, 283 bands, k·p interpolation between the k-points): 49 s on 16 vCPUs (AMD EPYC).", "r²SCAN single point with independent-particle optics (40 atoms, 45 k-points, 1 k-point for the optics, 90 empty bands): 24 s on 16 vCPUs (AMD EPYC).", "Together these used 29 vCPU-minutes."]}}